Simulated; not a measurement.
{"formula": "TaNb2Rh5", "space_group": "Pbam", "property": "optical response and colour of a metal", "method": {"name": "r²SCAN", "program": "dft", "known_error": "In our tests on 21 metals, its reflectance near 633 nm missed the measured one by 4 percentage points in the median, but by 19 to 28 in copper, TiN and AuAl₂, and in an earlier test by 38 in VN."}, "notes": ["The spectrum is that of independent particles, without local fields or spin–orbit coupling. The free electrons' damping isn't calculated, but taken as 0.1 eV. The transitions between bands are smeared by 0.1 eV, and their lifetimes, which would smooth peaks and dips, are left out.", "A reflectance is a flat surface's at normal incidence, and the colour is that of its mirror reflection in daylight. They and ε are means over polarisations. The film is free-standing and has that mean ε, and the sunlight is AM1.5G. The sphere is far smaller than the wavelength, and a value for a range is a mean over photon energy. The dip is the lowest clear local minimum from 390 to 750 nm, and its place is only rough.", "The lowest plasmon is taken as the first energy at which ε₁ rises through zero with an ε₂ under 2, or under 5 if that zero is sharp. The strongest peak of energy loss can lie far higher. Over 8 eV ε₁ often grazes zero, so the plasmon can be many eV wide, and another zero could have counted. Its energy hasn't been tested against measurement."], "values": {"unscreened_plasma_energy_of_free_electrons_eV": 3.42, "least_unscreened_plasma_energy_over_polarisations_eV": 3.04, "polarisation_of_plasmon_and_onset": "along c", "lowest_plasmon_eV": 10.68, "interband_onset_eV": null, "reflectance_percent": {"450 nm": 58, "550 nm": 56, "633 nm": 59, "650 nm": 60}, "permittivity_at_633_nm": {"ε1": 2.2, "ε2": 31}, "dip_in_reflectance": {"wavelength_nm": 560, "reflectance_percent": 56}, "interband_ε2": {"0.5 eV": 77, "0.75 eV": 63, "1 eV": 43, "1.25 eV": 42, "1.5 eV": 38, "2 eV": 30, "3 eV": 27, "5 eV": 13}, "colour_CIELAB": {"L*": 80, "a*": 1, "b*": -1, "C*": 1}, "sunlight_absorbed_by_an_opaque_piece_percent": 38, "daylight_through_a_10_nm_film_percent": 14, "width_of_hyperbolic_range_eV": 0.0, "absorption_of_a_small_sphere_in_water_um2_per_um3": {"400 to 700 nm": 8.5, "700 to 1350 nm": 3.4}, "mean_interband_ε2_from_800_to_2500_nm": 50}, "structure": {"cell": {"a": 5.561, "b": 11.068, "c": 3.961}, "sites": [["Ta", "2a", 0, 0, 0], ["Nb", "4h", 0.1952, 0.3588, 0.5], ["Rh", "2c", 0, 0.5, 0], ["Rh", "4g", 0.0348, 0.7538, 0], ["Rh", "4h", 0.2201, 0.1154, 0.5]], "relaxed_in": "r²SCAN", "starting_structure": "a calculated one from the Alexandria database"}, "ground_state": {"method": "r²SCAN", "program": "dft", "energy_above_hull_meV_per_atom": 46, "magnetic_order": "none"}, "notes_on_the_results": {"notes": ["The free electrons' plasma energy is 3.42 eV (3.3 along a, 3.0 along b and 3.9 along c). The plasmon is given for light polarised along c, where the crystal conducts best. That polarisation's ε₁ first rises through zero at 1.15 eV, but with an ε₂ of 38 that is too damped to count as a plasmon. The lowest zero that is sharp, or has little loss, is the plasmon at 10.68 eV.", "For light polarised along c, the ε₂ of the transitions between bands is already over 1 at 0.3 eV, the lowest energy that is looked at, so no onset is given. A clear window, in which it stays under 1 just above the plasmon, is looked for only where the plasmon lies under 5 eV.", "At 633 nm, by axis, ε is 3.6 + 27i along a, 3.6 + 30i along b and −0.56 + 37i along c. Depending on the polarisation, it reflects 56% along a, 58% along b and 63% along c, a contrast of 7 points.", "The absorption of a small sphere of it in water has no strong, clear peak between 0.5 and 5 eV, but rises to 38 μm² per μm³ by 5 eV. The sphere's plasmon needs ε₁ near −3.5 and a small ε₂.", "From 0.56 eV to 1.15 eV, ε₁ is negative for one polarisation and positive for another, and that is the widest of several such stretches. But to count as hyperbolic it has to be larger in size than ε₂ in both, and no such range is 0.05 eV wide. Within that stretch it comes nearest at 0.90 eV, where ε is −4.8 + 53i along a, 7.5 + 44i along b and −7.1 + 46i along c."]}, "run_times": {"this_property": ["r²SCAN single point with independent-particle optics (16 atoms, 240 k-points, 120-point k-mesh for the optics, 281 bands, k·p interpolation between the k-points): 6.5 min on 4 vCPUs (Intel Xeon)."]}}